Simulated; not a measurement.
{"formula": "CoNi9Rh2", "space_group": "P4/mmm", "property": "magnetic ground state among collinear orders", "method": {"name": "r²SCAN", "program": "dft", "known_error": "On metals of V to Ni other than oxides and halides in our tests, it told rightly whether a magnet has a net moment or is an antiferromagnet in 82 of 96, made strong magnets' net moments 14% too large on average, and gave moments to 13 of 22 that have no magnetic order. Its competing phases and elements may have used any of our builds. Put on one zero, their energies agreed within 0.13 meV per atom in nine of ten, but about one magnetic run in fifty ended in another state."}, "notes": ["The moments are spins alone, and a site's is that within a sphere whose radius is about 0.4 of its atom's shortest bond.", "A label such as Ni1 counts that element's sites, in the structure's order.", "Moments that are too large can reverse the polarisation's sign, as they do in iron.", "r²SCAN puts the magnetic metals Cr, Fe and Co too low in energy beside many of their compounds, so one that has been made can seem unstable, most of all where that element is among its competing phases.", "In our tests r²SCAN made most magnetic metals' net moments too large, a few by over half. A weak moment can be several times too large, and even a large one may not be real."], "caution": "Some of these results are doubtful; see the notes after them.", "structure": {"cell": {"a": 3.573, "c": 10.566}, "sites": [["Co", "1a", 0, 0, 0], ["Ni", "1c", 0.5, 0.5, 0], ["Ni", "2e", 0, 0.5, 0.5], ["Ni", "2h", 0.5, 0.5, 0.331], ["Ni", "4i", 0, 0.5, 0.1585], ["Rh", "2g", 0, 0, 0.3288]], "relaxed_in": "r²SCAN", "starting_structure": "a calculated one from the Alexandria database"}, "values": {"magnetic_order": "ferromagnetic", "kind_of_order_is_decided_in_this_method": true, "net_moment_μB_per_formula_unit": 11.02, "magnetisation_T": 0.95, "site_moments_μB": {"Co": 2.05, "Ni1": 0.78, "Ni2": 0.95, "Ni3": 0.93, "Ni4": 0.89, "Rh": 0.82}, "spin_polarisation_at_fermi_level_percent": -69, "list_of_orders": [{"order": "parallel spins", "energy_meV_per_magnetic_atom": 0}, {"order": "spins opposed in none of the Co–Ni4 pairs at 2.45 Å and all of the Ni4–Rh pairs at 2.54 Å (0.4 to 0.9 μB on Ni and 0.2 μB on Rh)", "energy_meV_per_magnetic_atom": 60}, {"order": "spins opposed in all of the Co–Ni4 pairs at 2.45 Å and none of the Ni4–Rh pairs at 2.54 Å (1.6 μB on Co)", "energy_meV_per_magnetic_atom": 76}]}, "ground_state": {"method": "r²SCAN", "program": "dft", "energy_above_hull_meV_per_atom": 18}, "notes_on_the_results": {"notes": ["By their coarse meshes of k-points, the list's energies can be several meV off.", "The polarisation is averaged over about 0.1 eV, and is negative since it favours the minority spin.", "This is the lowest state found from 41 collinear starts. The list's distances and energies, per Co or Ni atom, are from rougher runs with fewer k-points, on the structure relaxed from parallel spins. With the two compared states relaxed and with the full k-points, the best other state lies 56 meV per Co or Ni atom higher. The list leaves out further states, from +116 up.", "The ground state leaves out spin–orbit coupling, which is strong on Rh, and can change or remove the moments, and with them the order and any gap."]}}